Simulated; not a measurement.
{"formula": "Mg6CrVO8", "space_group": "P4/mmm", "property": "surface energy and work function", "of": {"face": "(1 0 1)", "terminations": ["MgCrO2, with Mg2O2 at 0.95 Å beneath it as cut", "Mg2O2, with MgVO2 at 0.95 Å beneath it as cut"]}, "method": {"name": "r²SCAN on a slab", "program": "dft", "known_error": "In our r²SCAN tests on four faces of Fe and Ni, work functions were 0.25 to 1.0 eV too low, and Fe's mean surface energy matched measurement; other magnets' are untested."}, "notes": ["The slab was started in the crystal's magnetic order, and no other was tried at the face.", "The surface stress is rough: in our test on one face of a metal, it went from 0.8 to 1.9 N/m with the mesh and the thickness.", "The moments are sizes, for each element's outermost atoms, however deep those lie. Each is within a sphere whose radius is about 0.4 of its atom's shortest bond, so a change in that bond at the face changes the value by that alone.", "The cut breaks 22.4 Mg–O (2.11 to 2.13 Å), 5.0 Cr–O (2.10 to 2.13 Å) and 2.5 V–O (2.13 Å) bonds per nm², for the two new faces together.", "The slab's two sides differ, so its energy and stress are their means, and any pair of numbers is in the order of the terminations.", "In r²SCAN+U (U = 1 eV on Cr and 1 eV on V) the crystal is a metal. Here it's relaxed and cut without the U, which our slabs keep only for closed shells, or for magnets with a clear gap. The slab's d or f electrons may still have settled in other orbitals than the crystal's, which isn't checked directly.", "The slab's atoms weren't shaken in DFT, so any distortion that orders the orbitals at the face may have been missed. In our tests with a U on six faces whose ions have a choice of orbitals, shaking lowered two surface energies, by 12 and 23%.", "The slab is bare and stoichiometric. A learned potential (PET-OMat) chose its cut and starting positions, from which r²SCAN relaxed it, with its middle held. A reconstruction may have been missed, and no other thickness was tried.", "The remaining notes are on the crystal's structure and ground state.", "Without a U, r²SCAN can turn an insulating oxide or halide with moments into a metal.", "r²SCAN can give a metal moments that are too large, or that the real one lacks, and can choose the wrong order.", "r²SCAN puts the magnetic metals Cr, Fe and Co too low in energy beside many of their compounds, so this crystal's energy above the hull may be too high."], "caution": "Some of these results are doubtful; see the notes after them.", "values": {"mean_surface_energy_J_per_m2": 1.52, "work_function_eV": [3.24, 2.47], "mean_tensile_surface_stress_averaged_over_directions_N_per_m": 2.6, "outer_atoms_move_out_from_slab_middle_A": [{"Cr": 0.2, "Mg": -0.11, "O": -0.08}, {"O": -0.08, "Mg": -0.09}], "moment_within_spheres_of_topmost_atoms_μB": [{"Cr": 3.4, "V": 1.94}, {"Cr": 2.75, "V": 2.06}], "their_moment_within_spheres_in_the_crystal_μB": [{"Cr": 3.18, "V": 2.16}, {"Cr": 3.18, "V": 2.16}]}, "structure": {"cell": {"a": 4.251, "c": 8.463}, "sites": [["Mg", "1a", 0, 0, 0], ["Mg", "1b", 0, 0, 0.5], ["Mg", "4i", 0, 0.5, 0.2496], ["Cr", "1c", 0.5, 0.5, 0], ["V", "1d", 0.5, 0.5, 0.5], ["O", "2e", 0, 0.5, 0.5], ["O", "2f", 0, 0.5, 0], ["O", "2g", 0, 0, 0.2501], ["O", "2h", 0.5, 0.5, 0.249]], "relaxed_in": "r²SCAN", "starting_structure": "a calculated one from the Materials Project", "slab": {"atoms": 192, "thickness_A": 11.4, "surface_cell": {"a": 8.5, "b": 18.94, "gamma": 90.0}}}, "ground_state": {"method": "r²SCAN", "program": "dft", "energy_above_hull_meV_per_atom": 93, "magnetic_order": "antiferromagnetic"}, "notes_on_the_results": {"notes": ["Those differ slightly, which adds to the error of any difference between the runs, and can by itself fail a check.", "Another cut of this face gives 1.55 J/m², as the mean of its two sides.", "The remaining notes are on the crystal's structure and ground state.", "Another structure of this formula, one from the Materials Project in space group P4/mmm too but with its atoms arranged differently, lies 10 meV per atom below the crystal.", "In its magnetic order, a distortion shifts atoms by up to 0.01 Å, which is averaged out in the structure that is given."]}, "run_times": {"this_property": ["The learned potential PET-OMat, first guess at the structure, which DFT may not use (64 atoms): 10 s on 4 vCPUs (AMD EPYC).", "The learned potential PET-OMat, screening and relaxations of candidate slabs, 6 runs: from 8 s (at most 96 atoms) to 3.1 min (at most 200 atoms, 7 faces) on 16 vCPUs (Intel Xeon), summing to 6.6 min.", "r²SCAN relaxation in a fixed cell (64 atoms, 36 k-points, spin-polarised, cell with vacuum, 5 steps): 14 min on 16 vCPUs (Intel Xeon).", "r²SCAN relaxation in a fixed cell (192 atoms, 15 k-points, spin-polarised, cell with vacuum, 6 steps): 3.1 h on 32 vCPUs (Intel Xeon).", "r²SCAN single point (64 atoms, 81 k-points, spin-polarised, cell with vacuum): 8.6 min on 16 vCPUs (Intel Xeon).", "r²SCAN single point (192 atoms, 28 k-points, spin-polarised, cell with vacuum): 55 min on 32 vCPUs (Intel Xeon).", "r²SCAN single point, 5 runs (spin-polarised): from 3.5 min (64 atoms, 324 k-points) to 34 min (192 atoms, 21 k-points, cell with vacuum) on 16 vCPUs (Intel Xeon), summing to 83 min.", "r²SCAN relaxation in a fixed cell, 2 runs (192 atoms, 10 k-points, spin-polarised, cell with vacuum): 26 min (14 steps) and 37 min (16 steps) on 32 vCPUs (Intel Xeon).", "Together these used 192 vCPU-hours.", "These runs were for 4 cuts of its faces together."]}}